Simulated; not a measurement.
{"series": "recombinative desorption, as the site changes (reaction: Cl* + H* → HCl(g); crystal: Ge; face: (001)-2×1; cover of the other sites: none; site's atoms: Ge and Si)", "what_changes": "the site", "about": "These values are gathered from the members' own records, and the series may have further members that aren't given here. A pair of members is compared in the methods that have both. The methods disagree on it if two put it in opposite orders, each by more than any stated margin, and it's otherwise too close to tell if one is within that margin. Signs are counted likewise. A percentage is null where the mean size is within the margin. Agreement between methods doesn't show that they're right.", "quantities": [{"quantity": "the largest rise on the whole way from the reactants to the products, any desorption included, in eV", "methods_and_checks": ["Plane-wave PAW DFT on slabs in the DFT code, with no zero-point terms. A learned potential proposed the structures, r²SCAN+rVV10 converged them, and any other method is a single point on those. This sort of step missed our check against measurements. Against 6 measured barriers to the desorption of H₂ from Si, Ge and diamond, and of HCl and HBr from Ge, with zero-point terms added and the lowest of our mechanisms for each, r²SCAN+rVV10 was off by 0.33 eV on average (15% of their mean size), and too high in 4. On the same structures the error was 0.34 eV (15%) in HSE06-D3(BJ), 0.43 eV (19%) in rev-vdW-DF2, 0.49 eV (21%) in RPBE. Of 8 differences over 0.3 eV between those cases, r²SCAN+rVV10 had the right sign in 8, and was off by 0.63 eV (39%) on average. Most of the references rest on desorption peaks with an assumed prefactor, and are uncertain by about 15%. The largest misses, on diamond, are each for one mechanism. RPBE has no dispersion term, so can put a state that dispersion binds, as it does a large adsorbed molecule, far too high. The methods' agreement is therefore also counted without it."], "members": [{"member": "at neighbouring atoms of two dimers in one row (Ge–Cl and Si–H)", "note": "No saddle was found.", "r²SCAN+rVV10": 2.14, "HSE06-D3(BJ)": 2.06, "rev-vdW-DF2": 1.83, "RPBE": 1.51}, {"member": "at the two atoms of one dimer (Ge–Cl and Si–H)", "note": "Its own record lists a doubt.", "r²SCAN+rVV10": 2.3, "HSE06-D3(BJ)": 2.23, "rev-vdW-DF2": 1.95, "RPBE": 1.83}], "agreement": {"margin": 0.03, "all methods but RPBE": {"on_each_member's_sign": {"agree": 2, "disagree": 0}, "on_each_pair's_order": {"agree": 1, "disagree": 0}}, "all methods": {"on_each_member's_sign": {"agree": 2, "disagree": 0}, "on_each_pair's_order": {"agree": 1, "disagree": 0}}, "HSE06-D3(BJ) against r²SCAN+rVV10": {"on_each_member's_sign": {"agree": 2, "disagree": 0}, "on_each_pair's_order": {"agree": 1, "disagree": 0}, "mean_difference": -0.075, "mean_absolute_difference_as_percent_of_the_mean_size": 3.4, "mean_absolute_difference_in_changes_between_members_as_percent_of_their_mean_size": 6.3}, "rev-vdW-DF2 against r²SCAN+rVV10": {"on_each_member's_sign": {"agree": 2, "disagree": 0}, "on_each_pair's_order": {"agree": 1, "disagree": 0}, "mean_difference": -0.33, "mean_absolute_difference_as_percent_of_the_mean_size": 14.9, "mean_absolute_difference_in_changes_between_members_as_percent_of_their_mean_size": 25.0}, "RPBE against r²SCAN+rVV10": {"on_each_member's_sign": {"agree": 2, "disagree": 0}, "on_each_pair's_order": {"agree": 1, "disagree": 0}, "mean_difference": -0.55, "mean_absolute_difference_as_percent_of_the_mean_size": 24.8, "mean_absolute_difference_in_changes_between_members_as_percent_of_their_mean_size": 100.0}}}, {"quantity": "the reaction energy, in eV", "methods_and_checks": ["Plane-wave PAW DFT on slabs in the DFT code, with no zero-point terms. A learned potential proposed the structures, r²SCAN+rVV10 converged them, and any other method is a single point on those. This sort of step missed our check against measurements. Against 6 measured barriers to the desorption of H₂ from Si, Ge and diamond, and of HCl and HBr from Ge, with zero-point terms added and the lowest of our mechanisms for each, r²SCAN+rVV10 was off by 0.33 eV on average (15% of their mean size), and too high in 4. On the same structures the error was 0.34 eV (15%) in HSE06-D3(BJ), 0.43 eV (19%) in rev-vdW-DF2, 0.49 eV (21%) in RPBE. Of 8 differences over 0.3 eV between those cases, r²SCAN+rVV10 had the right sign in 8, and was off by 0.63 eV (39%) on average. Most of the references rest on desorption peaks with an assumed prefactor, and are uncertain by about 15%. The largest misses, on diamond, are each for one mechanism. RPBE has no dispersion term, so can put a state that dispersion binds, as it does a large adsorbed molecule, far too high. The methods' agreement is therefore also counted without it."], "members": [{"member": "at neighbouring atoms of two dimers in one row (Ge–Cl and Si–H)", "r²SCAN+rVV10": 2.14, "HSE06-D3(BJ)": 2.06, "rev-vdW-DF2": 1.83, "RPBE": 1.51}, {"member": "at the two atoms of one dimer (Ge–Cl and Si–H)", "note": "Its own record lists a doubt.", "r²SCAN+rVV10": 2.3, "HSE06-D3(BJ)": 2.23, "rev-vdW-DF2": 1.95, "RPBE": 1.65}], "agreement": {"margin": 0.03, "all methods but RPBE": {"on_each_member's_sign": {"agree": 2, "disagree": 0}, "on_each_pair's_order": {"agree": 1, "disagree": 0}}, "all methods": {"on_each_member's_sign": {"agree": 2, "disagree": 0}, "on_each_pair's_order": {"agree": 1, "disagree": 0}}, "HSE06-D3(BJ) against r²SCAN+rVV10": {"on_each_member's_sign": {"agree": 2, "disagree": 0}, "on_each_pair's_order": {"agree": 1, "disagree": 0}, "mean_difference": -0.075, "mean_absolute_difference_as_percent_of_the_mean_size": 3.4, "mean_absolute_difference_in_changes_between_members_as_percent_of_their_mean_size": 6.3}, "rev-vdW-DF2 against r²SCAN+rVV10": {"on_each_member's_sign": {"agree": 2, "disagree": 0}, "on_each_pair's_order": {"agree": 1, "disagree": 0}, "mean_difference": -0.33, "mean_absolute_difference_as_percent_of_the_mean_size": 14.9, "mean_absolute_difference_in_changes_between_members_as_percent_of_their_mean_size": 25.0}, "RPBE against r²SCAN+rVV10": {"on_each_member's_sign": {"agree": 2, "disagree": 0}, "on_each_pair's_order": {"agree": 1, "disagree": 0}, "mean_difference": -0.64, "mean_absolute_difference_as_percent_of_the_mean_size": 28.8, "mean_absolute_difference_in_changes_between_members_as_percent_of_their_mean_size": 12.5}}}]}